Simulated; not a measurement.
{"film": "amorphous Ta₂O₅", "guest": "Ca", "method": "Plane-wave PAW DFT in our DFT code, at Γ, in fixed periodic cells with one added atom of the guest. Many starts were proposed by a learned potential, and r²SCAN found every structure here, with a cutoff of 330 eV, coarse grids and a held total spin. Energies are single points at those structures, with a free spin and the program's search for lower electronic states, in r²SCAN, r²SCAN+rVV10 and PBEsol at 570 eV, and in HSE06 and DD-PBE0 at 510 eV. (The cutoffs are smooth, and the program's warnings quote their upper ends, 10% higher.) Another method may prefer another site, spin or path than r²SCAN's. DD-PBE0 is PBE0 with 1/ε∞ of exact exchange, here 0.23. A full shell with a wide gap was tested for a magnetic state only in r²SCAN. There is no spin–orbit coupling, and no thermal or zero-point term. A cell's highest filled and lowest empty Kohn–Sham levels are given where they lie at the guest, shifted for its images, which can put them outside the gap.", "cells": "The film is modelled by 6 periodic cells, with no surface, which were chosen from 8 for a low energy and a wide gap. First the learned potential PET-MAD-S 1.6 quenched them from the melt at a median rate of about 70 K/ps, with springs to keep hot anions from pairing. r²SCAN, in an earlier build of our DFT code, then aged each by keeping whichever of over 100 local disturbances lowered it, and r²SCAN+rVV10 relaxed it to zero stress. This record uses 3 of them.", "check_against_measurements": "We found no measured energy of solution or charge level to check these against. Ten ions' bonds in silica, two silicate glasses and As₂Se₃ were a mean of 3.7% from those in X-ray absorption, and mostly too long, which missed our mark of 3%. The measured ions have compensating charges nearby, which these lack, and six are in a glass of another composition.", "known_errors": "Cells scatter by a median 0.14 eV, and in 10 trials another seed's first search moved the stablest energy by a mean of 0.15 eV (each about 6% of a typical one), and at worst by 0.65 eV. In cells four times as large, 9 energies at charge +1 moved by a mean of 0.02 eV (about 1%), 16 at +2 by 0.10 eV (2%), and 10 at higher charges by 0.25 eV (5%), and at worst by 0.53 eV. About a tenth of charged sites have a potential that is centred away from the guest, and can be further off. VASP's r²SCAN, at the same structures, differed from 21 energies of solution by a mean of 0.04 eV (1.5%). A search twice as hard found a site over 0.1 eV lower for 16 of 81 charges, and ended that much higher for 3. Real films have rarer and deeper sites, and other defects, than a few small cells do, and their density may differ.", "film_alone": {"atoms_in_a_cell": {"O": 75, "Ta": 30}, "density_g_per_cm3": 7.82, "r²SCAN_permittivity_at_Γ_as_a_median_of_three_cells": {"static": 22.33, "optical": 4.35}, "gap_at_Γ_eV": {"r²SCAN": 3.74, "r²SCAN+rVV10": 3.73, "PBEsol": 3.27, "HSE06": 4.81, "DD-PBE0": 5.39}}, "definitions": "An energy of solution is that of moving one atom from its own crystal (fcc Ca, relaxed in each semilocal method on a dense mesh), or from the vacuum, to the lowest site found in a cell. Any electrons go to or from the middle of that method's gap. A real contact sets another Fermi level, and each eV higher adds the charge × 1 eV, so a negative energy needn't mean that the metal dissolves. A charge is the whole cell's, and needn't be the guest's oxidation state. Its images are corrected by Kumagai and Oba's scheme. Charges from 0 to +2 were tried. A learned potential relaxed over 100 starts in a cell, in its voids and its bonds, and at each charge r²SCAN relaxed the lowest few and some others. In cell 1 r²SCAN also started from low sites found there for Sn, Ba and Mo. In cell 2 r²SCAN also started from low sites found there for In, Sn and Au. In cell 3 r²SCAN also started from low sites found there for W, Mg and Mo. The guest replaces no atom, so a slow reaction with the film could end lower. A charge has values only if r²SCAN leaves no loose electron, hole or spin in the film in at least half of the cells, though the film's own bonds may take up or give a pair of electrons. A level under 0 or over the gap lies in a band. Two of the film's atoms count as bonded up to 0.33 Å over their covalent radii's sum, unless both are Si, Ge, B or P and they share two or more N, O or C neighbours. A bond is listed as broken or made only if their distance also changes by over 0.5 Å, and a metal's contacts with metals, Si or Ge aren't listed.", "stablest_charge_at_mid-gap": {"r²SCAN": "+2", "r²SCAN+rVV10": "+2", "PBEsol": "+2", "HSE06": "+2", "DD-PBE0": "+2"}, "its_mean_energy_of_solution_eV": {"from_its_crystal": {"r²SCAN": -6.09, "r²SCAN+rVV10": -6.31, "PBEsol": -5.71}, "from_the_free_atom": {"r²SCAN": -8.19, "r²SCAN+rVV10": -8.54, "PBEsol": -7.82, "HSE06": -7.97, "DD-PBE0": -7.95}}, "methods_agree_on": {"the_sign_from_its_crystal": true, "the_sign_from_the_free_atom": true}, "by_charge": {"+2": {"mean_from_its_crystal_eV": {"r²SCAN": -6.09, "r²SCAN+rVV10": -6.31, "PBEsol": -5.71}, "mean_from_the_free_atom_eV": {"r²SCAN": -8.19, "r²SCAN+rVV10": -8.54, "PBEsol": -7.82, "HSE06": -7.97, "DD-PBE0": -7.95}, "r²SCAN_lowest_sites": {"cell 1": {"from_its_crystal_eV": -6.1, "charge_correction_in_that_eV": 0.44, "film's_bonds_changed": "none", "neighbours_Å": "O 2.35, O 2.37, O 2.42, O 2.50, O 2.54, O 2.57, O 2.67", "guest's_Bader_charge_e": 1.67, "cell's_moment_μB": 0, "atoms_within_3.6_Å_of_the_guest_xyz": "O 1.74 0.64 -1.44; O 0.59 1.98 1.16; O 0.94 -1.93 -1.12; O 2.16 -0.97 0.80; O -1.03 2.15 -0.86; O -2.46 0.13 -0.72; O -1.53 -2.19 0.00; O -0.43 0.51 -3.06; Ta 2.74 -1.19 -1.34; Ta -2.01 1.37 -2.35; Ta -1.18 3.19 0.81; Ta -0.47 -3.19 -1.50; O -1.96 2.13 2.09"}, "cell 2": {"from_its_crystal_eV": -6.23, "charge_correction_in_that_eV": 0.44, "film's_bonds_changed": "none", "neighbours_Å": "O 2.33, O 2.38, O 2.40, O 2.52, O 2.57, O 2.58, O 2.75, O 2.98", "guest's_Bader_charge_e": 1.68, "cell's_moment_μB": 0, "atoms_within_3.6_Å_of_the_guest_xyz": "O -1.91 0.78 -1.08; O 0.12 -2.31 0.57; O 0.18 2.26 -0.77; O -2.07 -0.99 1.05; O 1.00 0.27 2.35; O 2.42 0.88 -0.01; O -1.39 1.54 1.80; O 1.07 -1.14 -2.53; Ta 2.00 2.77 -0.29; O 1.29 2.70 1.68; O 3.06 -1.30 -0.90; Ta -0.02 1.87 2.93; Ta -1.98 -2.87 0.62; Ta -1.64 2.86 -1.33"}, "cell 3": {"from_its_crystal_eV": -5.94, "charge_correction_in_that_eV": 0.35, "film's_bonds_changed": {"broken": {"Ta–O": 1}, "made": {"Ta–O": 1}}, "neighbours_Å": "O 2.23, O 2.26, O 2.38, O 2.43, O 2.50, O 2.55, O 2.69, O 2.75", "guest's_Bader_charge_e": 1.62, "cell's_moment_μB": 0, "atoms_within_3.6_Å_of_the_guest_xyz": "O -1.04 1.42 1.36; O -0.98 -1.48 -1.41; O 1.31 1.68 -1.06; O 2.38 -0.47 0.04; O -0.34 -1.15 2.19; O -1.34 1.19 -1.82; O 1.66 1.32 1.66; O -2.47 -0.96 0.74; O 0.98 -0.33 -2.92; Ta -2.17 0.13 2.31; Ta 0.37 1.71 -2.72; Ta 2.98 1.60 0.22; O 1.05 -3.15 0.80; Ta 0.32 2.11 2.68; Ta 2.62 -2.26 0.02; Ta 0.01 -2.07 -2.89"}}}}, "charges_with_no_value": {"0": "In r²SCAN an electron lies in the film, away from the guest, in most or all of the cells.", "+1": "In r²SCAN an electron lies in the film, away from the guest, in most or all of the cells."}, "run_times": ["the guest's starting places, by geometry alone, 3 runs: 7 to 8 s each on 4 vCPUs (Intel Xeon).", "relaxations with a learned potential, and not DFT, 18 runs (106 atoms): 7 to 20 s each on one shared H100.", "relaxations at each charge, in r²SCAN at the searches' cutoff, in our DFT code, 3 runs (106 atoms): 656 to 829 s each on 8 vCPUs (AMD EPYC 9755).", "relaxations at each charge, in r²SCAN at the searches' cutoff, in our DFT code, 4 runs (106 atoms): 1 to 292 s each on 4 vCPUs (AMD EPYC 9755).", "relaxations of the film with the guest taken out, in r²SCAN at the searches' cutoff, in our DFT code, 4 runs (105 atoms): 82 to 429 s each on 4 vCPUs (AMD EPYC 9755, Intel Xeon).", "single points in r²SCAN, with the search for lower states, in our DFT code, 2 runs (105 atoms): 109 to 117 s each on 8 vCPUs (AMD EPYC, AMD EPYC 9755).", "single points in r²SCAN, then r²SCAN+rVV10, then PBEsol, with the search for lower states, in our DFT code, 6 runs (105 to 106 atoms): 105 to 680 s each on 8 vCPUs (AMD EPYC, Intel Xeon).", "single points in HSE06, then DD-PBE0, with the search for lower states, in our DFT code, 3 runs (105 atoms): 15 to 18 s each on one H200.", "single points in HSE06, then DD-PBE0, with the search for lower states, in our DFT code, 3 runs (106 atoms): 17 to 23 s each on one H100.", "the free atom in r²SCAN, in our DFT code (1 atoms): 54 s on 8 vCPUs (AMD EPYC).", "the free atom in r²SCAN+rVV10, in our DFT code (1 atoms): 56 s on 8 vCPUs (AMD EPYC).", "the free atom in PBEsol, in our DFT code (1 atoms): 7 s on 8 vCPUs (AMD EPYC).", "the free atom in HSE06, in our DFT code (1 atoms): 33 s on 8 vCPUs (AMD EPYC).", "the free atom in DD-PBE0, in our DFT code (1 atoms): 67 s on 8 vCPUs (Intel Xeon).", "the guest's own crystal, relaxed in r²SCAN, in our DFT code (1 atoms): 35 s on 8 vCPUs (AMD EPYC).", "the guest's own crystal, relaxed in r²SCAN+rVV10, in our DFT code (1 atoms): 47 s on 8 vCPUs (AMD EPYC).", "the guest's own crystal, relaxed in PBEsol, in our DFT code (1 atoms): 14 s on 8 vCPUs (AMD EPYC)."]}